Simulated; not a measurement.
{"formula": "CuOF2", "space_group": "C2/m", "property": "magnetic ground state among collinear orders", "method": {"name": "r²SCAN+rVV10", "program": "dft", "known_error": "On insulators without a U in our tests, it told rightly whether a magnet has a net moment or is an antiferromagnet in 124 of 135, missed measured ordered moments by 0.4 μB on average, and gave an order to 9 of 22 that really have none. Its competing phases and elements may have used any of our builds. Put on one zero, their energies agreed within 0.13 meV per atom in nine of ten, but about one magnetic run in fifty ended in another state."}, "notes": ["The moments are spins alone, and a site's is that within a sphere whose radius is about 0.4 of its atom's shortest bond.", "Without a U, the gap in r²SCAN+rVV10 of a compound with moments on an open d shell can be several times too narrow."], "caution": "Some of these results are doubtful; see the notes after them.", "structure": {"cell": {"a": 6.237, "b": 2.897, "c": 11.504, "beta": 106.7}, "sites": [["Cu", "4i", 0.1973, 0, 0.3273], ["O", "4i", 0.0384, 0, 0.9576], ["F", "4i", 0.2127, 0, 0.7562], ["F", "4i", 0.3982, 0, 0.591]], "relaxed_in": "r²SCAN+rVV10", "starting_structure": "a calculated one from the Alexandria database"}, "values": {"magnetic_order": "antiferromagnetic", "kind_of_order_is_decided_in_this_method": false, "net_moment_μB_per_formula_unit": 0.0, "site_moments_μB": {"Cu": [0.76, -0.76], "O": [0.56, -0.56]}, "list_of_orders": [{"order": "parallel spins, with other directions of the spins on O (a net 1.0 μB per formula unit)", "energy_meV_per_magnetic_atom": -32}, {"order": "the ground state's order (spins opposed in all of the Cu–Cu pairs at 2.90 Å, half at 3.44 Å, none at 4.63 Å, none at 5.34 Å, all at 5.36 Å and none at 7.22 Å)", "energy_meV_per_magnetic_atom": -31}, {"order": "spins opposed in all of the Cu–Cu pairs at 2.90 Å, half at 3.44 Å, all at 4.63 Å, none at 5.34 Å, all at 5.36 Å and none at 7.22 Å", "energy_meV_per_magnetic_atom": -31}, {"order": "spins opposed in all of the Cu–Cu pairs at 2.90 Å, half at 3.44 Å, none at 4.63 Å, none at 5.34 Å, all at 5.36 Å and all at 7.22 Å", "energy_meV_per_magnetic_atom": -30}, {"order": "parallel spins (a net 2.0 μB per formula unit)", "energy_meV_per_magnetic_atom": 0}]}, "ground_state": {"method": "r²SCAN+rVV10", "program": "dft", "energy_above_hull_meV_per_atom": 63}, "notes_on_the_results": {"notes": ["By their coarse meshes of k-points, the list's energies can be several meV off.", "The crystal's relaxation moved far from the starting structure.", "The magnetic order is undecided, since the lowest states are too close to rank with confidence. One of them has a net moment of 1.0 μB per formula unit, and the values are for another. Spins are opposed in all of the Cu–Cu pairs at 2.90 Å and in half at 3.44 Å.", "No state is clearly lower than this one, of those found from 43 collinear starts. The list's distances and energies, per Cu, are from rougher runs with fewer k-points, on one structure close to the final one. With the two compared states relaxed and with the full k-points, this state lies 28 meV per Cu below parallel spins. In the list, each spin on O was started as it lies to its nearest metal spin in this state, unless it has other directions. With the full k-points, but no atom moved, the lowest start with other directions of those spins lies 0.2 meV per Cu below this state. In the list, the lowest state with parallel spins has a net 1.0 μB per formula unit, and the compared run has 2.0, so much of the final difference may be a coupling of the spins on O, and not of the metal spins. The list leaves out further states, from −29 up.", "In its magnetic order, a distortion strains the crystal by up to 0.3% and shifts atoms by up to 0.02 Å, which is averaged out in the structure that is given."]}}